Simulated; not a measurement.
{"formula": "CsAg2AlF6", "space_group": "R-3", "property": "orbital make-up of the electronic states", "method": {"name": "r²SCAN, with Löwdin's projections of the states", "program": "our DFT code", "known_error": "In our tests on 61 crystals, our DFT code and VASP agreed within 0.05 eV on a centre and 1 point on a share nine times in ten, but another choice of orbitals often changes a share by 10 to 60% of itself, and typically moves a centre by 0.1 eV, or by 0.3 for an early metal's d and 0.7 for a metal's p."}, "notes": ["Our DFT code projects the states on free atoms' orbitals, made orthogonal by Löwdin's method, and our own script averages over energy, so counts and shares are approximate.", "A shell's centre is the mean energy of the middle 80% of its filled states, over all its element's atoms, and its marks are the means around their 10% and 90% points. Its count includes its share of the bonds, so a formally empty shell has one too.", "What a shell has below the lowest energy that is counted, as in the 2s bands of N, O and F, is left out, so its count can be short.", "Energies are from the valence-band top, and states are counted down to −12 eV, or −17 for Cs 5p. A shell may have gaps between its marks, so its centre is a mean and needn't be a level. Weight in a distant band can pull a mark far out, and the centre too.", "The shares of the highest filled and the lowest empty state are means over any states that are degenerate with them. Those within 0.3 eV can differ, since a flatter band nearby can outweigh that state.", "The empty d shell of Cs isn't projected on, so the other atoms' shares take in part of that weight.", "These states are calculated without spin–orbit coupling, which would split Cs 5p.", "The remaining notes are on the crystal's structure and ground state.", "r²SCAN puts Cu's and Ag's filled d levels too high, so such a compound's gap is typically 1 to 2 eV too narrow, and can close."], "caution": "Some of these results are doubtful; see the notes after them.", "structure": {"cell": {"a": 6.243, "c": 14.452}, "sites": [["Cs", "3a", 0, 0, 0], ["Ag", "6c", 0, 0, 0.2761], ["Al", "3b", 0, 0, 0.5], ["F", "18f", 0.0472, 0.2562, 0.4267]], "relaxed_in": "r²SCAN", "starting_structure": "a calculated one from the Alexandria database"}, "values": {"filled_shells": {"Cs 5p": {"electrons_per_atom": 5.9, "centre_eV": -6.35, "lower_mark_eV": -6.6, "upper_mark_eV": -4.6}, "Ag 4d": {"electrons_per_atom": 10.0, "centre_eV": -0.57, "lower_mark_eV": -2.3, "upper_mark_eV": -0.1}, "Al 3p": {"electrons_per_atom": 0.5, "centre_eV": -4.61, "lower_mark_eV": -5.3, "upper_mark_eV": -2.8}, "F 2p": {"electrons_per_atom": 5.7, "centre_eV": -3.38, "lower_mark_eV": -5.1, "upper_mark_eV": -1.7}}, "shares_within_0.3_eV_of_the_valence_band_top_percent": {"Ag 4d": 80, "F 2p": 19, "the rest": 1}, "shares_within_0.3_eV_of_the_conduction_band_bottom_percent": {"F 2p": 3, "Ag 4d": 1, "the rest": 96}, "shares_of_the_highest_filled_state_percent": {"Ag 4d": 75, "F 2p": 24, "the rest": 1}, "shares_of_the_lowest_empty_state_percent": {"F 2p": 2, "Ag 4d": 1, "the rest": 97}}, "ground_state": {"method": "r²SCAN", "program": "our DFT code", "energy_above_hull_meV_per_atom": 45, "magnetic_order": "none"}, "notes_on_the_results": {"notes": ["The highest energy at which Cs 5p holds most of the states is −6.31 eV, and the next band begins 0.05 eV above that.", "The rest of the states lies in shells that aren't named, such as most elements' outer s, or in no orbital, as between the atoms. At the conduction-band bottom it is so large that the named shells are a poor description. Most metals' empty p shells aren't projected on, so their neighbours' counts and shares take in part of that weight."]}, "run_times": {"this_property": ["Our DFT code, r²SCAN single point with density of states (10 atoms, 5×5×5 k-mesh, 11×11×11 k-mesh for the density of states): 15 s on 16 vCPUs (Intel Xeon)."]}}